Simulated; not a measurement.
{"formula": "Mg3Nb2O8", "space_group": "C2/m", "property": "spin–orbit splittings at the band edges", "method": {"name": "r²SCAN with spin–orbit coupling", "program": "dft", "known_error": "In our tests on 11 semiconductors with no atom heavier than tellurium, r²SCAN's split-off energies were typically 5% under the measured ones (in Carrier and Wei, arXiv:cond-mat/0403409), while its gaps are usually too narrow, and its spin splittings have had only one test against measurement (Sakano et al., arXiv:1205.3005)."}, "notes": ["The bands, and so the gap, were made self-consistent with spin–orbit coupling, with no atom moved.", "The crystal has an inversion, which with time reversal keeps every level twofold, so no band's spins are split.", "Coordinates of k are in the reciprocal axes of the conventional cell.", "The remaining notes are on the crystal's structure and ground state.", "In a wide-gap oxide of Ti, V, Nb, Ta, Mo or W, the gap in r²SCAN is typically 0 to 15% below the measured edge of absorption, by our tests."], "values": {"r²SCAN_gap_without_the_coupling_eV": 4.82, "r²SCAN_gap_with_the_coupling_eV": 4.82, "valence_top_at": "near k = (0, 0.25, 0)", "conduction_bottom_at": "zone-boundary point k = (0, 0, 0.5)", "valence_spin_splitting_meV": 0, "valence_spin_splitting_coefficient_α_eV_Å": 0, "conduction_spin_splitting_meV": 0, "conduction_spin_splitting_coefficient_α_eV_Å": 0}, "structure": {"cell": {"a": 10.475, "b": 6.077, "c": 5.173, "beta": 111.57}, "sites": [["Mg", "2a", 0, 0, 0], ["Mg", "4h", 0, 0.2569, 0.5], ["Nb", "4i", 0.3113, 0, 0.8488], ["O", "4i", 0.1157, 0, 0.7447], ["O", "4i", 0.3834, 0, 0.2315], ["O", "8j", 0.1182, 0.2521, 0.2545]], "relaxed_in": "r²SCAN", "starting_structure": "a calculated one from the Alexandria database"}, "ground_state": {"method": "r²SCAN", "program": "dft", "energy_above_hull_meV_per_atom": 47, "magnetic_order": "none"}, "notes_on_the_results": {"notes": ["Without the coupling, neither edge is a threefold level that lies clear of the other bands, so no split-off energy is given."]}, "run_times": {"this_property": ["r²SCAN+SOC single point with band energies (13 atoms, 64 k-points, with a search for the band edges over many further k-points): 9 s on 16 vCPUs (AMD EPYC)."]}}